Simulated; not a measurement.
{"formula": "YRu2RhC", "space_group": "P4/mmm", "property": "orbital make-up of the electronic states", "method": {"name": "r²SCAN, with Löwdin's projections of the states", "program": "our DFT code", "known_error": "In our tests on 61 crystals, our DFT code and VASP agreed within 0.05 eV on a centre and 1 point on a share nine times in ten, but another choice of orbitals often changes a share by 10 to 60% of itself, and typically moves a centre by 0.1 eV, or by 0.3 for an early metal's d and 0.7 for a metal's p."}, "notes": ["Our DFT code projects the states on free atoms' orbitals, made orthogonal by Löwdin's method, and our own script averages over energy, so counts and shares are approximate.", "A shell's centre is the mean energy of the middle 80% of its filled states, over all its element's atoms, and its marks are the means around their 10% and 90% points. Its count includes its share of the bonds, so a formally empty shell has one too.", "Energies are from the Fermi level, and states are counted down to −12 eV, or −17 for Y 4d and C 2p. A shell may have gaps between its marks, so its centre is a mean and needn't be a level. Weight in a distant band can pull a mark far out, and the centre too.", "Densities of states are of both spins, and are converged to about 5%, except beside narrow peaks and in dips. Those at the Fermi level are averaged over about 0.1 eV, so beside a steep edge they take in its tail.", "The rest of the states lies in shells that aren't named, such as most elements' outer s, or in no orbital, as between the atoms. Most metals' empty p shells aren't projected on, so their neighbours' counts and shares take in part of that weight.", "The d shell of Y is wide enough to take in part of the neighbours' states, so its weight in the filled states and at the Fermi level can be too high."], "structure": {"cell": {"a": 4.145, "c": 4.126}, "sites": [["Y", "1a", 0, 0, 0], ["Ru", "2e", 0, 0.5, 0.5], ["Rh", "1c", 0.5, 0.5, 0], ["C", "1d", 0.5, 0.5, 0.5]], "relaxed_in": "r²SCAN", "starting_structure": "a calculated one from the Alexandria database"}, "values": {"filled_shells": {"Y 4d": {"electrons_per_atom": 2.0, "centre_eV": -2.65, "lower_mark_eV": -4.9, "upper_mark_eV": -0.8}, "Ru 4d": {"electrons_per_atom": 7.1, "centre_eV": -2.35, "lower_mark_eV": -5.2, "upper_mark_eV": -0.7}, "Rh 4d": {"electrons_per_atom": 8.0, "centre_eV": -3.04, "lower_mark_eV": -5.5, "upper_mark_eV": -1.2}, "C 2p": {"electrons_per_atom": 3.2, "centre_eV": -5.55, "lower_mark_eV": -7.2, "upper_mark_eV": -2.6}}, "states_at_the_fermi_level_per_eV_per_atom": 0.44, "mean_states_per_eV_per_atom_in_ranges_from_the_fermi_level": {"−1.5 to 0 eV": 0.95, "−0.3 to 0 eV": 0.4, "0 to 0.3 eV": 0.54, "0 to 1.5 eV": 0.39}, "shares_at_the_fermi_level_percent": {"Ru 4d": 70, "Rh 4d": 19, "Y 4d": 3, "C 2p": 2, "the rest": 6}, "states_at_the_fermi_level_per_eV_per_atom_of_its_element": {"Y 4d": 0.068, "Ru 4d": 0.76, "Rh 4d": 0.42, "C 2p": 0.035}}, "ground_state": {"method": "r²SCAN", "program": "our DFT code", "energy_above_hull_meV_per_atom": 40, "magnetic_order": "none"}, "notes_on_the_results": {"notes": ["Within 1.5 eV of the Fermi level the density of states, per eV and atom and averaged over about 0.1 eV, is highest (1.52) at −0.95 eV. Within 1.5 eV of the Fermi level it is lowest (0.12) at +0.80 eV."]}, "run_times": {"this_property": ["Our DFT code, r²SCAN single point with density of states (5 atoms, 9×9×9 k-mesh, 16×16×16 k-mesh for the density of states): 20 s on 4 vCPUs (AMD EPYC)."]}}